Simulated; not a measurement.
{"formula": "MgBe2N2", "space_group": "P-3m1", "property": "orbital make-up of the electronic states", "method": {"name": "r²SCAN, with Löwdin's projections of the states", "program": "our DFT code", "known_error": "In our tests on 61 crystals, our DFT code and VASP agreed within 0.05 eV on a centre and 1 point on a share nine times in ten, but another choice of orbitals often changes a share by 10 to 60% of itself, and typically moves a centre by 0.1 eV, or by 0.3 for an early metal's d and 0.7 for a metal's p."}, "notes": ["Our DFT code projects the states on free atoms' orbitals, made orthogonal by Löwdin's method, and our own script averages over energy, so counts and shares are approximate.", "A shell's centre is the mean energy of the middle 80% of its filled states, over all its element's atoms, and its marks are the means around their 10% and 90% points. Its count includes its share of the bonds, so a formally empty shell has one too.", "What a shell has below the lowest energy that is counted, as in the 2s bands of N, O and F, is left out, so its count can be short.", "Energies are from the valence-band top, and states are counted down to −12 eV. A shell may have gaps between its marks, so its centre is a mean and needn't be a level. Weight in a distant band can pull a mark far out, and the centre too.", "The shares of the highest filled and the lowest empty state are means over any states that are degenerate with them. Those within 0.3 eV can differ, since a flatter band nearby can outweigh that state.", "The remaining notes are on the crystal's structure and ground state.", "The gap in r²SCAN is typically 20 to 30% too narrow, by our tests."], "caution": "Some of these results are doubtful; see the notes after them.", "values": {"filled_shells": {"N 2p": {"electrons_per_atom": 4.5, "centre_eV": -3.05, "lower_mark_eV": -5.8, "upper_mark_eV": -1.0}}, "shares_within_0.3_eV_of_the_valence_band_top_percent": {"N 2p": 95, "the rest": 5}, "shares_within_0.3_eV_of_the_conduction_band_bottom_percent": {"N 2p": 3, "the rest": 97}, "shares_of_the_highest_filled_state_percent": {"N 2p": 97, "the rest": 3}, "shares_of_the_lowest_empty_state_percent": {"N 2p": 1, "the rest": 99}}, "structure": {"cell": {"a": 2.939, "c": 5.06}, "sites": [["Mg", "1a", 0, 0, 0], ["Be", "2d", "1/3", "2/3", 0.3721], ["N", "2d", "1/3", "2/3", 0.7226]], "relaxed_in": "r²SCAN", "starting_structure": "a measured one from the Crystallography Open Database"}, "ground_state": {"method": "r²SCAN", "program": "our DFT code", "energy_above_hull_meV_per_atom": 0, "magnetic_order": "none"}, "notes_on_the_results": {"notes": ["The rest of the states lies in shells that aren't named, such as most elements' outer s, or in no orbital, as between the atoms. At the conduction-band bottom it is so large that the named shells are a poor description. Most metals' empty p shells aren't projected on, so their neighbours' counts and shares take in part of that weight."]}, "run_times": {"this_property": ["Our DFT code, r²SCAN single point with density of states (5 atoms, 500 k-points, 5,324-point k-mesh for the density of states): 8 s on 4 vCPUs (AMD EPYC)."]}}